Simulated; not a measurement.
{"formula": "Ca2Sn2S5", "space_group": "Cmc2_1", "property": "lattice thermal conductivity", "of": {"temperature_K": 300}, "method": {"name": "harmonic phonons by finite displacements in r²SCAN+rVV10", "program": "Our DFT code for the forces and phonopy 4.13 for the interpolation, with our own scripts for the force constants and sums", "known_error": "In our tests of r²SCAN, 11 of 136 crystals with a measured structure had an imaginary mode, and in 7 crystals whose lowest mode was at 20i to 73i cm⁻¹, VASP's lay within 9 cm⁻¹ of it."}, "notes": ["Wavevectors q are in the reciprocal axes of the conventional cell. After ≡ comes the shortest equivalent one.", "The values leave out spin–orbit coupling.", "The remaining notes are on the crystal's structure and ground state.", "The gap in r²SCAN+rVV10 is typically 20 to 30% too narrow, by our tests."], "values": {"conductivity_W_per_m_K": null}, "structure": {"cell": {"a": 3.849, "b": 19.276, "c": 12.199}, "sites": [["Ca", "4a", 0, 0.1315, 0], ["Ca", "4a", 0, 0.1472, 0.3305], ["Sn", "4a", 0, 0.2021, 0.6144], ["Sn", "4a", 0, 0.4741, 0.2545], ["S", "4a", 0, 0.0064, 0.6316], ["S", "4a", 0, 0.2749, 0.9646], ["S", "4a", 0, 0.3326, 0.6599], ["S", "4a", 0, 0.3604, 0.3294], ["S", "4a", 0, 0.4493, 0.9035]], "relaxed_in": "r²SCAN+rVV10", "starting_structure": "a calculated one from the Open Quantum Materials Database"}, "ground_state": {"method": "r²SCAN+rVV10", "program": "our DFT code", "energy_above_hull_meV_per_atom": 108, "magnetic_order": "none"}, "notes_on_the_results": {"notes": ["No conductivity was calculated, since the Boltzmann equation needs every phonon to be real.", "There are imaginary modes at 1 of the 6 wavevectors that were calculated. The lowest calculated mode is 19i cm⁻¹ at the zone-boundary point q = (1, 0, 0) ≡ (0, 1, 0). It has 48% of its kinetic energy on Sn, 33% on S and 20% on Ca. So the crystal would probably distort at 0 K, unless zero-point motion prevents it. Heat can make such a structure stable, which harmonic phonons can't show."]}, "run_times": {"this_property": ["Our DFT code, r²SCAN+rVV10 single point, 145 runs: from 15 s (18 atoms, 80 k-points) to 1.9 min (36 atoms, 40 k-points) on 16 vCPUs, summing to 2.2 h.", "Our DFT code, r²SCAN DFPT permittivity and Born charges with their ground state (18 atoms, 81 k-points, further k-points of its own for the field's response): 78 s on 16 vCPUs (Intel Xeon).", "phonopy, phonon spectrum and thermal properties from given force constants (18 atoms): 7 s on 4 vCPUs (Intel Xeon).", "phonopy, phonon density of states from given force constants (18 atoms): 3 s on 4 vCPUs (Intel Xeon).", "Together these used 35 vCPU-hours."]}}